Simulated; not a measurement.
{"formula": "Ba3B6O11F2", "space_group": "P2_1", "property": "effective masses", "method": {"name": "r²SCAN without spin–orbit coupling or phonons, as the bare bands' conductivity masses, averaged over each edge's carriers at 300 K", "program": "The DFT code and BoltzTraP2 26.3.1", "known_error": "We have no test on bands as narrow as its holes', whose masses depend strongly on the functional, and whose real carriers often hop as small polarons, while in our tests the electrons' masses of 12 semiconductors were 8% off HSE06's."}, "notes": ["A carrier's mass is the harmonic mean over directions.", "The distance to the next band is the least at one k-point, among the states within 0.1 eV of the edge.", "A density-of-states mass gives the effective density of states at 300 K, and can lie under the conductivity mass where a band isn't parabolic.", "Values are capped at 50 mₑ. A heavier mass is only rough, and the interpolation's noise can make it far too light.", "The remaining notes are on the crystal's structure and ground state.", "The gap in r²SCAN is typically 20 to 30% too narrow, by our tests."], "structure": {"cell": {"a": 6.571, "b": 8.521, "c": 9.696, "beta": 101.27}, "sites": [["Ba", "2a", 0.0054, 0, 0.2398], ["Ba", "2a", 0.4363, 0.1537, 0.9649], ["Ba", "2a", 0.4383, 0.6465, 0.4578], ["B", "2a", 0.0052, 0.3202, 0.4524], ["B", "2a", 0.0791, 0.6274, 0.1358], ["B", "2a", 0.0821, 0.8528, 0.9338], ["B", "2a", 0.0916, 0.0959, 0.6349], ["B", "2a", 0.289, 0.3818, 0.2026], ["B", "2a", 0.3091, 0.8596, 0.7335], ["O", "2a", 0.0067, 0.6761, 0.2648], ["O", "2a", 0.0538, 0.4765, 0.4483], ["O", "2a", 0.0578, 0.022, 0.9584], ["O", "2a", 0.1164, 0.2917, 0.1582], ["O", "2a", 0.1214, 0.773, 0.0692], ["O", "2a", 0.1415, 0.2207, 0.535], ["O", "2a", 0.1765, 0.7612, 0.6237], ["O", "2a", 0.2618, 0.8214, 0.8687], ["O", "2a", 0.2841, 0.5414, 0.1864], ["O", "2a", 0.2876, 0.0241, 0.6958], ["O", "2a", 0.4704, 0.307, 0.2637], ["F", "2a", 0.3583, 0.4359, 0.8874], ["F", "2a", 0.3675, 0.933, 0.3863]], "relaxed_in": "r²SCAN", "starting_structure": "a measured one from the Crystallography Open Database"}, "values": {"electron_mass_mₑ": 0.72, "electron_masses_by_direction_mₑ": {"at 18° from c": 0.62, "along b": 0.75, "at 18° from the normal to the bc plane": 0.8}, "electron_density_of_states_mass_mₑ": 0.69, "effective_density_of_conduction_states_at_300_K_per_cm3": 1.4e+19, "conduction_bottom_at": "Γ", "distance_to_the_next_conduction_band_eV": 0.33, "hole_mass_mₑ": 21, "hole_masses_by_direction_mₑ": {"along b": 14, "along a": 15, "normal to the ab plane": "over 50"}, "hole_density_of_states_mass_mₑ": 12, "effective_density_of_valence_states_at_300_K_per_cm3": 1.1e+21, "valence_top_at": "Γ", "distance_to_the_next_valence_band_eV": 0.0}, "ground_state": {"method": "r²SCAN", "program": "dft", "energy_above_hull_meV_per_atom": 0, "magnetic_order": "none"}, "notes_on_the_results": {"notes": ["Holes, whose edge lies at Γ: 14.4 mₑ along b, 15.0 along a and 110 normal to the ab plane, with a harmonic mean of 20.6. Their density-of-states mass, with all bands and valleys, is 12.4 mₑ. At the edge's own wavevector, the next band lies 0.10 eV lower. Among the states within 0.1 eV of the edge, that vertical distance falls to zero."]}, "run_times": {"this_property": ["r²SCAN single point with band energies, 5 runs (44 atoms, 24 k-points): from 30 s (bands at 38 k-points) to 2.3 min (bands at 320 k-points) on 16 vCPUs (AMD EPYC), summing to 6.4 min.", "BoltzTraP2, band interpolation and Boltzmann transport (44 atoms, 6 bands, 222 irreducible k-points): 4 s on 4 vCPUs (AMD EPYC).", "Together these used 1.7 vCPU-hours."]}}